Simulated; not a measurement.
{"formula": "Nb3V2Ru", "space_group": "Cmmm", "property": "orbital make-up of the electronic states", "method": {"name": "r²SCAN, with Löwdin's projections of the states", "program": "our DFT code", "known_error": "In our tests on 61 crystals, our DFT code and VASP agreed within 0.05 eV on a centre and 1 point on a share nine times in ten, but another choice of orbitals often changes a share by 10 to 60% of itself, and typically moves a centre by 0.1 eV, or by 0.3 for an early metal's d and 0.7 for a metal's p."}, "notes": ["Our DFT code projects the states on free atoms' orbitals, made orthogonal by Löwdin's method, and our own script averages over energy, so counts and shares are approximate.", "A shell's centre is the mean energy of the middle 80% of its filled states, over all its element's atoms, and its marks are the means around their 10% and 90% points. Its count includes its share of the bonds, so a formally empty shell has one too.", "Energies are from the Fermi level, and states are counted down to −12 eV, or −17 for Nb 4d and V 3d. A shell may have gaps between its marks, so its centre is a mean and needn't be a level. Weight in a distant band can pull a mark far out, and the centre too.", "Densities of states are of both spins, and are converged to about 5%, except beside narrow peaks and in dips. Those at the Fermi level are averaged over about 0.1 eV, so beside a steep edge they take in its tail.", "The rest of the states lies in shells that aren't named, such as most elements' outer s, or in no orbital, as between the atoms. Most metals' empty p shells aren't projected on, so their neighbours' counts and shares take in part of that weight."], "caution": "The crystal's structure or ground state is in some doubt; see the notes after the results.", "values": {"filled_shells": {"Nb 4d": {"electrons_per_atom": 4.3, "centre_eV": -2.17, "lower_mark_eV": -4.1, "upper_mark_eV": -0.5}, "V 3d": {"electrons_per_atom": 3.9, "centre_eV": -1.31, "lower_mark_eV": -3.1, "upper_mark_eV": -0.3}, "Ru 4d": {"electrons_per_atom": 7.2, "centre_eV": -3.08, "lower_mark_eV": -4.3, "upper_mark_eV": -1.3}}, "states_at_the_fermi_level_per_eV_per_atom": 0.87, "mean_states_per_eV_per_atom_in_ranges_from_the_fermi_level": {"−1.5 to 0 eV": 1.24, "−0.3 to 0 eV": 1.1, "0 to 0.3 eV": 0.71, "0 to 1.5 eV": 0.82}, "shares_at_the_fermi_level_percent": {"V 3d": 43, "Nb 4d": 35, "Ru 4d": 7, "the rest": 15}, "states_at_the_fermi_level_per_eV_per_atom_of_its_element": {"Nb 4d": 0.61, "V 3d": 1.12, "Ru 4d": 0.36}}, "structure": {"cell": {"a": 4.46, "b": 13.391, "c": 3.152}, "sites": [["Nb", "2a", 0, 0, 0], ["Nb", "4i", 0, 0.3331, 0], ["V", "4j", 0, 0.167, 0.5], ["Ru", "2c", 0.5, 0, 0.5]], "relaxed_in": "r²SCAN", "starting_structure": "a calculated one from the Alexandria database"}, "ground_state": {"method": "r²SCAN", "program": "our DFT code", "energy_above_hull_meV_per_atom": 58, "magnetic_order": "antiferromagnetic"}, "notes_on_the_results": {"notes": ["Within 1.5 eV of the Fermi level the density of states, per eV and atom and averaged over about 0.1 eV, is highest (1.56) at −0.50 eV. Within 1.5 eV of the Fermi level it is lowest (0.52) at +0.75 eV.", "The remaining notes are on the crystal's structure and ground state.", "Only some starts reach its moments, and DFT often gives such a metal moments that the real one lacks, so this one's may not be real."]}, "run_times": {"this_property": ["Our DFT code, r²SCAN single point with density of states (12 atoms, 486 k-points, 2,816-point k-mesh for the density of states, spin-polarised): 74 s on 16 vCPUs (AMD EPYC)."]}}